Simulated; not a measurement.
{"formula": "Li3BO3", "space_group": "P2_1/c", "property": "relaxed structure and ground state", "method": {"name": "LDA", "program": "dft", "in_general": "The crystal is relaxed with density functional theory in a plane-wave PAW code, using LDA, the local density approximation, with spin. DFT starts from a learned potential's guess (PET-MAD or PET-OMat) where that lies near the starting structure, and from the starting structure too where the guess goes far. A few collinear magnetic orders are tried wherever a moment survives, and the relaxation keeps the starting symmetry unless such an order lowers it. All this is at 0 K, for perfectly ordered crystals, without zero-point energy, spin–orbit coupling, a Hubbard U or long-range dispersion forces.", "caveats": ["Its PAW files were made for PBE, and in tests two programs' LDA formation energies typically differed by 0.01 eV per atom, and by 0.02 in oxides."]}, "structure": {"cell": {"a": 3.161, "b": 9.034, "c": 8.15, "beta": 100.6}, "sites": [["Li", "4e", 0.0064, 0.2334, 0.4834], ["Li", "4e", 0.2225, 0.0237, 0.8882], ["Li", "4e", 0.4104, 0.5725, 0.868], ["B", "4e", 0.3018, 0.1863, 0.246], ["O", "4e", 0.13, 0.1727, 0.7217], ["O", "4e", 0.2745, 0.0934, 0.1104], ["O", "4e", 0.4733, 0.1371, 0.4029]], "relaxed_in": "LDA", "starting_structure": "a measured one from the Crystallography Open Database", "before_relaxation": {"space_group": "P2_1/c", "cell": {"a": 3.265, "b": 9.18, "c": 8.316, "beta": 101.05}, "sites": [["Li", "4e", 0.0066, 0.233, 0.4825], ["Li", "4e", 0.229, 0.0229, 0.887], ["Li", "4e", 0.4068, 0.5712, 0.8669], ["B", "4e", 0.302, 0.1859, 0.246], ["O", "4e", 0.1388, 0.1751, 0.7218], ["O", "4e", 0.2755, 0.0936, 0.1138], ["O", "4e", 0.4744, 0.1388, 0.4004]]}}, "values": {"volume_Å3_per_atom": 8.17, "density_g_per_cm3": 2.31, "formation_energy_eV_per_atom": -2.519, "band_gap_eV": 5.66, "least_direct_gap_eV": 5.66, "magnetic_order": "none"}, "measured": ["Measured at an unlisted temperature: a = 3.265 Å, b = 9.180 Å, c = 8.316 Å and β = 101.05° (Stewner, Acta Crystallographica B 27, 904, 1971; COD 2106065). The relaxed volume is 6.5% smaller. In the measured cell, the relaxed fractional coordinates put every atom within 0.04 Å of its measured place."], "notes_on_the_results": {"notes": ["Relaxed Li₃BO₃: space group P2_1/c, 28 atoms in the primitive cell, 8.17 Å³ per atom, 2.31 g/cm³", "Neighbours: Li1 has 5 O (4 at 1.90 to 1.99 and 1 at 2.39 Å). Li2 has 4 O (3 at 1.90 and 1 at 1.91 Å) [LiO₄ tetrahedron, angles 96 to 115°]. Li3 has 4 O at 1.92 to 1.96 Å [LiO₄, with angles of 99 to 125°; 1 more O at 2.55 Å]. B has 3 O (1 at 1.37 and 2 at 1.38 Å). O1 has 1 B at 1.38 Å and 5 Li (4 at 1.90 to 1.99 and 1 at 2.39 Å). O2 and O3 have 1 B at 1.37 to 1.38 Å and 4 Li at 1.90 to 1.98 Å. The shortest Li–B distance is 2.29 Å and Li–Li 2.32 Å.", "Formation energy: −2.519 eV per atom, from bcc Li (space group Im-3m), α-rhombohedral B (space group R-3m) and O₂ molecules.", "Magnetism: no moments survive from a start with parallel spins.", "Band gap (LDA): 5.66 eV, direct, at Γ. The valence bands are as high at a point near k = (0.08, 0, 0.03), to within 0.01 eV. Here k is in the reciprocal axes of the conventional cell."]}, "run_times": {"this_calculation": ["The learned potential PET-MAD, first guess at the structure, which DFT may not use (28 atoms): 15 s on 4 vCPUs (Intel Xeon).", "LDA single point (28 atoms, 48 k-points, spin-polarised): 20 s on 4 vCPUs (Intel Xeon).", "LDA single point (28 atoms, 180 k-points): 8 s on 16 vCPUs (AMD EPYC).", "LDA relaxation (28 atoms, 48 k-points, 5 steps): 4 s on 16 vCPUs (AMD EPYC).", "LDA single point with band energies (28 atoms, 48 k-points, bands at 106 k-points): 5 s on 16 vCPUs (AMD EPYC).", "LDA single point with band energies (28 atoms, 48 k-points, bands at 15 k-points): 20 s on 4 vCPUs (Intel Xeon).", "Together these used 8.2 vCPU-minutes."]}}